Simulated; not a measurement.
{"formula": "Y5AlBi2", "space_group": "Pbam", "property": "orbital make-up of the electronic states", "method": {"name": "r²SCAN+rVV10, with Löwdin's projections of the states", "program": "our DFT code", "known_error": "In our tests on 61 crystals, our DFT code and VASP agreed within 0.05 eV on a centre and 1 point on a share nine times in ten, but another choice of orbitals often changes a share by 10 to 60% of itself, and typically moves a centre by 0.1 eV, or by 0.3 for an early metal's d and 0.7 for a metal's p."}, "notes": ["Our DFT code projects the states on free atoms' orbitals, made orthogonal by Löwdin's method, and our own script averages over energy, so counts and shares are approximate.", "A shell's centre is the mean energy of the middle 80% of its filled states, over all its element's atoms, and its marks are the means around their 10% and 90% points. Its count includes its share of the bonds, so a formally empty shell has one too.", "Energies are from the Fermi level, and states are counted down to −17 eV. A shell may have gaps between its marks, so its centre is a mean and needn't be a level. Weight in a distant band can pull a mark far out, and the centre too.", "Densities of states are of both spins, and are converged to about 5%, except beside narrow peaks and in dips. Those at the Fermi level are averaged over about 0.1 eV, so beside a steep edge they take in its tail.", "The rest of the states lies in shells that aren't named, such as most elements' outer s, or in no orbital, as between the atoms. Most metals' empty p shells aren't projected on, so their neighbours' counts and shares take in part of that weight.", "The d shell of Y is wide enough to take in part of the neighbours' states, so its weight in the filled states and at the Fermi level can be too high.", "These states are calculated without spin–orbit coupling, which would split Bi 6p.", "The remaining notes are on the crystal's structure and ground state.", "r²SCAN+rVV10 can give a metal moments that are too large, or that the real one lacks, and can choose the wrong order."], "caution": "The crystal's structure or ground state is in some doubt; see the notes after the results.", "structure": {"cell": {"a": 8.02, "b": 12.188, "c": 4.707}, "sites": [["Y", "2a", 0, 0, 0], ["Y", "4g", 0.1547, 0.2863, 0], ["Y", "4h", 0.1917, 0.5663, 0.5], ["Al", "2c", 0, 0.5, 0], ["Bi", "4h", 0.0725, 0.8278, 0.5]], "relaxed_in": "r²SCAN+rVV10", "starting_structure": "a calculated one from the Alexandria database"}, "values": {"filled_shells": {"Y 4d": {"electrons_per_atom": 2.1, "centre_eV": -1.72, "lower_mark_eV": -5.3, "upper_mark_eV": -0.2}, "Al 3p": {"electrons_per_atom": 2.5, "centre_eV": -1.37, "lower_mark_eV": -3.2, "upper_mark_eV": -0.7}, "Bi 6s": {"electrons_per_atom": 1.6, "centre_eV": -11.47, "lower_mark_eV": -11.7, "upper_mark_eV": -10.9}, "Bi 6p": {"electrons_per_atom": 3.8, "centre_eV": -3.07, "lower_mark_eV": -4.2, "upper_mark_eV": -1.9}}, "states_at_the_fermi_level_per_eV_per_atom": 0.54, "mean_states_per_eV_per_atom_in_ranges_from_the_fermi_level": {"−1.5 to 0 eV": 0.7, "−0.3 to 0 eV": 0.63, "0 to 0.3 eV": 0.74, "0 to 1.5 eV": 0.72}, "shares_at_the_fermi_level_percent": {"Y 4d": 83, "Al 3p": 4, "Bi 6p": 2, "the rest": 10}, "states_at_the_fermi_level_per_eV_per_atom_of_its_element": {"Y 4d": 0.71, "Al 3p": 0.18, "Bi 6s": 0.004, "Bi 6p": 0.05}}, "ground_state": {"method": "r²SCAN+rVV10", "program": "our DFT code", "energy_above_hull_meV_per_atom": 48, "magnetic_order": "ferromagnetic"}, "notes_on_the_results": {"notes": ["Within 1.5 eV of the Fermi level the density of states, per eV and atom and averaged over about 0.1 eV, is highest (0.96) at +0.40 eV. Within 1.5 eV of the Fermi level it is lowest (0.54) at the Fermi level.", "The remaining notes are on the crystal's structure and ground state.", "Another structure of this formula, one built by analogy with a form of Tb₅CoBi₂, in space group Pnma, lies 47 meV per atom below the crystal."]}, "run_times": {"this_property": ["Our DFT code, r²SCAN+rVV10 single point with density of states (16 atoms, 120 k-points, 672-point k-mesh for the density of states, spin-polarised): 3.5 min on 16 vCPUs (Intel Xeon)."]}}